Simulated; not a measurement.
{"reaction": "HfCp2(OtBu)2 → HfCp2(OH)(OtBu) + Me2C=CH2", "what": "Loss of an alkene from OtBu in bis(tert-butoxo)bis(cyclopentadienyl)hafnium, in the gas", "ligands": {"Cp": "cyclopentadienyl", "OtBu": "tert-butoxo", "OH": "hydroxo"}, "about": "Each species is calculated as one uncharged molecule in vacuum, in its lowest form found, whatever its form in a real solid, liquid or vapour. Molecules are chosen to fill series, and some have never been made.", "series": ["Loss of an alkene from OtBu in MCp2(OtBu)2, in the gas"], "method": {"program": "The DFT code, in Gaussian basis sets, with all electrons and scalar relativity (X2C).", "structures": "Shapes, conformers and spins were searched with the learned potential OrbMol-v2. The lowest few of each spin were then relaxed in PBE0-D3(BJ), which also gave the harmonic vibrations. That used x2c-TZVPPall on C and H, and the energies' basis on other atoms.", "energies": "Single points on those structures, each with a search for lower electronic states, in x2c-TZVPPall (quadruple zeta from K on) with added diffuse functions, and with no counterpoise correction. Open shells are unrestricted, and so is a singlet where that lowers it. Each species has the spin that is lowest in ωB97M-V, which is the main method. ωB97M(2) is a double hybrid.", "thermal_terms": "An ideal gas at 1 bar, of rigid rotors with PBE0-D3(BJ)'s unscaled harmonic vibrations. The entropy of modes under about 100 cm⁻¹ is damped by Grimme's formula. Only one conformer counts, so entropies and free energies of floppy molecules are rough. All the methods share these terms, and the spin–orbit shift.", "charges_and_bond_orders": "Intrinsic charges and spin populations come from the DFT code's own form of intrinsic atomic orbitals, and bond orders are Wiberg–Mayer indices in similar orbitals.", "spin_orbit_coupling": "Its shift is that of self-consistent two-component PBE0, in a triple-zeta basis with spin–orbit core potentials on heavy atoms. A light degenerate radical has its first-order lowering instead, and a free F, Cl or Br atom has its hydride's shift plus that lowering (an atom's from the DFT code's built-in PBE atom)."}, "check_against_measurements": "This kind of step is unchecked, as the check had no such case. On 16 measured enthalpies of reductive elimination (of H2, CH4, SiH4 or a halogen, mostly from groups 13 and 14), ωB97M-V is off by a mean of 11 kJ/mol (3.7%), and passes the marks that were set beforehand.", "check_of_the_search": "Of 139 random reactions that were searched again, with 2.5 times the effort and other random starts, 0 of 263 species and 2 of 32 saddles came out over 4 kJ/mol lower. The largest fall in a barrier was 41 kJ/mol (13%). The reaction enthalpies moved by a mean of 0.1 kJ/mol (0.04%). That leaves out 1 whose repeat hadn't ended.", "products_less_reactants": {"enthalpy_at_298_K_kJ_per_mol": {"ωB97M-V": 71.2, "PBE0-D3(BJ)": 75.0, "r²SCAN-D4": 68.7, "ωB97M(2)": 73.8}, "agreement": "The 4 values agree on its sign. They span 6 kJ/mol, or 9% of ωB97M-V's.", "its_parts_kJ_per_mol": {"ωB97M-V electronic energy": 80.7, "spin–orbit shift": 0.0, "PBE0-D3(BJ) zero-point energy": -10.8, "heating to 298 K": 1.2}, "PBE0-D3(BJ)_entropy_at_298_K_J_per_mol_K": 188, "ωB97M-V_Gibbs_energy_at_1_bar_kJ_per_mol": {"298 K": 15, "500 K": -26, "700 K": -67}, "D3(BJ)_dispersion's_part_of_PBE0's_value_kJ_per_mol": 24.3}, "barrier": {"path": "One step, in the reactant's spin, in which a hydrogen moves from the alkyl group's second carbon to the ligand's donor atom, whose bond to that group breaks. No other mechanism was searched, and one may be faster.", "search": "It's the lowest found in 48 tries with the learned potential OrbMol-v2, refined in PBE0-D3(BJ). It was followed downhill to both sides in PBE0-D3(BJ) too.", "check_against_measurements": "This kind of step is unchecked, as the check had no such case. A check on 9 measured activation energies (of β-hydride elimination from alkyls of B, Al and Ga, and of the decay of SiH4, Si2H6 and GeH4) missed its marks, as only 5 gave a saddle in PBE0. With ωB97M-V added for such saddles, 9 of the same cases give one, and ωB97M-V is off by a mean of 10 kJ/mol (6.3%), and most on Si2H6, whose saddle lies under its products. Its changes between like molecules are 83% off, and too few are clear for a verdict.", "from_the_separate_reactants_to_the_saddle_without_tunnelling": {"enthalpy_at_298_K_kJ_per_mol": {"ωB97M-V": 253.4, "PBE0-D3(BJ)": 245.3, "r²SCAN-D4": 225.7, "ωB97M(2)": 250.2}, "agreement": "The 4 values agree on its sign. They span 28 kJ/mol, or 11% of ωB97M-V's.", "its_parts_kJ_per_mol": {"ωB97M-V electronic energy": 272.7, "spin–orbit shift": -0.1, "PBE0-D3(BJ) zero-point energy": -19.3, "heating to 298 K": 0.2}, "PBE0-D3(BJ)_entropy_at_298_K_J_per_mol_K": -1, "ωB97M-V_Gibbs_energy_at_1_bar_kJ_per_mol": {"298 K": 254, "500 K": 253, "700 K": 252}, "D3(BJ)_dispersion's_part_of_PBE0's_value_kJ_per_mol": -2.5}, "saddle_in_PBE0-D3(BJ)": {"imaginary_wavenumber_cm⁻¹": 1707, "breaking": [{"bond": "C–H", "length_Å": 1.298, "order": 0.47}, {"bond": "O–C", "length_Å": 2.046, "order": 0.34}], "forming": [{"bond": "O–H", "length_Å": 1.341, "order": 0.31}], "moving_hydrogen's_intrinsic_charge_e": 0.33, "centre's_intrinsic_charge_e": 1.4, "atoms_Å": "Hf 0.000 0.000 0.000; C -1.315 0.782 -2.047; C -1.749 1.580 -0.964; C -0.673 2.397 -0.571; C 0.435 2.087 -1.390; C 0.024 1.103 -2.314; H -1.900 0.029 -2.549; H -2.728 1.553 -0.511; H -0.688 3.125 0.223; H 1.416 2.535 -1.330; H 0.646 0.639 -3.062; C -0.249 1.123 2.272; C -0.334 -0.258 2.524; C 0.918 -0.834 2.241; C 1.792 0.202 1.843; C 1.076 1.408 1.859; H -1.048 1.837 2.391; H -1.225 -0.786 2.822; H 1.169 -1.882 2.301; H 2.823 0.084 1.550; H 1.466 2.380 1.598; C -2.094 -3.363 1.646; C -1.859 -3.281 0.182; C -2.947 -3.075 -0.702; C -0.579 -3.822 -0.339; O -1.454 -1.281 0.036; H -1.203 -3.110 2.217; H -2.919 -2.719 1.947; H -2.370 -4.398 1.883; H -3.947 -3.097 -0.281; H -2.461 -1.875 -0.620; H -2.847 -3.451 -1.714; H 0.271 -3.523 0.271; H -0.407 -3.499 -1.364; H -0.651 -4.917 -0.329; C 2.308 -2.201 -2.722; C 2.590 -1.483 -1.406; C 3.297 -2.433 -0.443; C 3.464 -0.259 -1.661; O 1.376 -1.090 -0.844; H 1.692 -3.084 -2.544; H 3.233 -2.519 -3.207; H 1.769 -1.541 -3.404; H 4.249 -2.776 -0.853; H 2.672 -3.307 -0.251; H 3.492 -1.937 0.509; H 2.971 0.422 -2.357; H 3.644 0.279 -0.728; H 4.428 -0.544 -2.086"}}, "rates": {"method": "Transition-state theory for this one path, with no tunnelling or recrossing. It's capped where the step or its reverse would outrun the collisions of hard spheres 5 Å across. It's the forward rate alone, in the high-pressure limit, so a small molecule at a reactor's pressure can be far slower, and a surface far faster. The rates aren't checked against measurements, and an error of 10 kJ/mol changes one 8-fold at 300 °C. The methods share their entropies, whose error can be tenfold too, and isn't in the spread.", "200 °C": {"log10_of_the_rate_per_s": {"ωB97M-V": -15.0, "PBE0-D3(BJ)": -14.1, "r²SCAN-D4": -11.9, "ωB97M(2)": -14.6}, "spread_across_methods_in_powers_of_ten": 3.1, "in_ωB97M-V": {"set_by": "the saddle", "ΔH_kJ_per_mol": 254, "log10_of_the_prefactor_of_exp(−ΔH/RT)_per_s": 13.1}}, "300 °C": {"log10_of_the_rate_per_s": {"ωB97M-V": -10.0, "PBE0-D3(BJ)": -9.2, "r²SCAN-D4": -7.4, "ωB97M(2)": -9.7}, "spread_across_methods_in_powers_of_ten": 2.5, "in_ωB97M-V": {"set_by": "the saddle", "ΔH_kJ_per_mol": 254, "log10_of_the_prefactor_of_exp(−ΔH/RT)_per_s": 13.2}}, "400 °C": {"log10_of_the_rate_per_s": {"ωB97M-V": -6.4, "PBE0-D3(BJ)": -5.8, "r²SCAN-D4": -4.3, "ωB97M(2)": -6.2}, "spread_across_methods_in_powers_of_ten": 2.1, "in_ωB97M-V": {"set_by": "the saddle", "ΔH_kJ_per_mol": 254, "log10_of_the_prefactor_of_exp(−ΔH/RT)_per_s": 13.3}}}, "species": [{"species": "HfCp2(OtBu)2", "name": "bis(tert-butoxo)bis(cyclopentadienyl)hafnium", "formula": "C18H28HfO2", "spin": "singlet", "starts_relaxed": {"by the learned potential": 48, "by DFT, until clearly higher": 2}, "in_PBE0-D3(BJ)": {"bonds_to_the_centre": [{"ligand": "Cp", "count": 2, "binds": "by 5 of its 5 possible donor atoms", "distances_Å": {"Hf–C": [2.55, 2.551, 2.556, 2.557, 2.57]}, "sum_of_those_bonds'_orders": 1.06, "ligand's_intrinsic_charge_e": -0.36}, {"ligand": "OtBu", "count": 2, "distances_Å": {"Hf–O": 1.927}, "bond_order": 0.98, "relaxed_force_constant_N_per_m": 338, "ligand's_intrinsic_charge_e": -0.35}], "angles_degrees": {"Cp–Hf–Cp": [126], "Cp–Hf–O": [107], "O–Hf–O": [100]}, "centre's_charge_e": {"intrinsic": 1.42, "Bader": 2.46}, "dipole_moment_D": 0.29, "highest_filled_level_eV": -6.07, "orbital_gap_eV": 5.79, "zero_point_energy_kJ_per_mol": 1101.0, "entropy_at_298_K_J_per_mol_K": 687, "strongest_harmonic_infrared_bands_[cm⁻¹,km/mol]": [[811, 277], [1071, 333], [1233, 409], [1258, 397], [3132, 283]], "atoms_Å": "Hf 0.000 0.000 0.000; C -1.289 0.442 -2.162; C -1.978 1.137 -1.140; C -1.150 2.177 -0.690; C 0.063 2.119 -1.417; C -0.042 1.060 -2.340; H -1.648 -0.425 -2.693; H -2.959 0.895 -0.760; H -1.392 2.891 0.081; H 0.907 2.782 -1.304; H 0.727 0.742 -3.025; C -0.417 1.167 2.226; C -0.183 -0.182 2.551; C 1.150 -0.488 2.227; C 1.757 0.688 1.729; C 0.794 1.709 1.730; H -1.347 1.698 2.356; H -0.918 -0.879 2.920; H 1.619 -1.455 2.316; H 2.774 0.778 1.382; H 0.949 2.726 1.406; C -2.024 -3.356 1.393; C -1.938 -2.673 0.033; C -3.336 -2.322 -0.465; C -1.232 -3.583 -0.966; O -1.195 -1.503 0.170; H -1.022 -3.572 1.767; H -2.528 -2.705 2.111; H -2.581 -4.293 1.331; H -3.954 -3.216 -0.565; H -3.823 -1.643 0.238; H -3.282 -1.831 -1.437; H -0.226 -3.813 -0.613; H -1.147 -3.085 -1.934; H -1.778 -4.519 -1.103; C 2.356 -2.225 -2.570; C 2.693 -1.384 -1.344; C 3.371 -2.248 -0.286; C 3.603 -0.225 -1.736; O 1.506 -0.876 -0.819; H 1.685 -3.039 -2.291; H 3.256 -2.652 -3.016; H 1.854 -1.613 -3.321; H 4.293 -2.692 -0.669; H 2.701 -3.053 0.022; H 3.617 -1.650 0.593; H 3.117 0.403 -2.485; H 3.826 0.393 -0.865; H 4.546 -0.587 -2.152"}}, {"species": "HfCp2(OH)(OtBu)", "name": "(tert-butoxo)bis(cyclopentadienyl)(hydroxo)hafnium", "formula": "C14H20HfO2", "spin": "singlet", "starts_relaxed": {"by the learned potential": 40, "by DFT, until clearly higher": 2}, "in_PBE0-D3(BJ)": {"bonds_to_the_centre": [{"ligand": "Cp", "count": 1, "binds": "by 5 of its 5 possible donor atoms", "distances_Å": {"Hf–C": [2.534, 2.537, 2.537, 2.539, 2.549]}, "sum_of_those_bonds'_orders": 1.11, "ligand's_intrinsic_charge_e": -0.32}, {"ligand": "Cp", "count": 1, "binds": "by 5 of its 5 possible donor atoms", "distances_Å": {"Hf–C": [2.524, 2.545, 2.552, 2.556, 2.557]}, "sum_of_those_bonds'_orders": 1.09, "ligand's_intrinsic_charge_e": -0.35}, {"ligand": "OH", "count": 1, "distances_Å": {"Hf–O": 1.985}, "bond_order": 0.92, "relaxed_force_constant_N_per_m": 275, "ligand's_intrinsic_charge_e": -0.43}, {"ligand": "OtBu", "count": 1, "distances_Å": {"Hf–O": 1.925}, "bond_order": 0.99, "relaxed_force_constant_N_per_m": 345, "ligand's_intrinsic_charge_e": -0.34}], "angles_degrees": {"Cp–Hf–Cp": [128], "Cp–Hf–O": [103, 107, 109], "O–Hf–O": [100]}, "centre's_charge_e": {"intrinsic": 1.44, "Bader": 2.44}, "dipole_moment_D": 1.19, "highest_filled_level_eV": -6.26, "orbital_gap_eV": 5.97, "zero_point_energy_kJ_per_mol": 807.0, "entropy_at_298_K_J_per_mol_K": 585, "strongest_harmonic_infrared_bands_[cm⁻¹,km/mol]": [[552, 221], [815, 329], [1078, 262], [1244, 394], [3134, 113]], "atoms_Å": "Hf 0.000 0.000 0.000; C 0.676 1.055 2.220; C -0.316 1.888 1.665; C 0.220 2.480 0.497; C 1.529 1.995 0.324; C 1.809 1.110 1.391; H 0.556 0.422 3.083; H -1.304 2.050 2.067; H -0.286 3.179 -0.150; H 2.193 2.236 -0.491; H 2.720 0.550 1.529; C -2.481 -0.407 -0.468; C -1.766 -1.202 -1.396; C -1.099 -0.340 -2.282; C -1.359 0.985 -1.885; C -2.236 0.940 -0.771; H -3.083 -0.771 0.350; H -1.737 -2.280 -1.422; H -0.441 -0.642 -3.080; H -0.985 1.876 -2.365; H -2.636 1.791 -0.243; O -0.312 -1.420 1.351; H -0.802 -2.215 1.153; C 3.690 -0.261 -1.647; C 2.642 -1.350 -1.453; C 2.354 -2.039 -2.783; C 3.118 -2.369 -0.425; O 1.459 -0.772 -0.990; H 3.906 0.235 -0.699; H 3.329 0.487 -2.355; H 4.622 -0.680 -2.033; H 2.011 -1.310 -3.520; H 1.575 -2.792 -2.652; H 3.247 -2.529 -3.175; H 3.305 -1.879 0.532; H 2.352 -3.130 -0.269; H 4.037 -2.859 -0.751"}}, {"species": "Me2C=CH2", "name": "isobutene", "formula": "C4H8", "smiles": "C=C(C)C", "spin": "singlet"}], "run_times": ["search over shapes, conformers and spins, with the learned potential OrbMol-v2, 3 runs (12 to 49 atoms): 18 to 1,051 s each on 4 vCPUs (AMD EPYC, Intel Xeon).", "PBE0-D3(BJ) relaxations and vibrations, in the DFT code (49 atoms): 1,180 s on 32 vCPUs (AMD EPYC).", "single points in four functionals, with PBE0's charges and bond orders, in the DFT code, 2 runs (49 atoms): 411 to 733 s each on 32 vCPUs (AMD EPYC, Intel Xeon).", "PBE0-D3(BJ) relaxations and vibrations, in the DFT code (37 atoms): 1,156 s on 16 vCPUs (AMD EPYC).", "single points in four functionals, with PBE0's charges and bond orders, in the DFT code (37 atoms): 517 s on 16 vCPUs (Intel Xeon).", "PBE0-D3(BJ) relaxations and vibrations, in the DFT code (12 atoms): 16 s on 4 vCPUs (AMD EPYC).", "single points in four functionals, with PBE0's charges and bond orders, in the DFT code (12 atoms): 53 s on 4 vCPUs (AMD EPYC).", "PBE0 single points without and with spin–orbit coupling, in the DFT code, 3 runs (37 to 49 atoms): 73 to 82 s each on 16 vCPUs (AMD EPYC).", "PBE0 single points without and with spin–orbit coupling, in the DFT code (12 atoms): 4 s on 4 vCPUs (AMD EPYC).", "search for the saddle point, with the learned potential OrbMol-v2 (49 atoms): 3,598 s on 4 vCPUs (AMD EPYC).", "PBE0-D3(BJ) saddle search and vibrations, in the DFT code (49 atoms): 2,036 s on 32 vCPUs (AMD EPYC)."]}